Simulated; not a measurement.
{"formula": "Mn2RhI6", "space_group": "C2/m", "property": "effective masses", "method": {"name": "r²SCAN+U+rVV10 without spin–orbit coupling or phonons, as the bare bands' conductivity masses, averaged over each edge's carriers at 300 K", "program": "The DFT code and BoltzTraP2 26.3.1"}, "notes": ["A carrier's mass is the harmonic mean over directions.", "The distance to the next band is the least at one k-point, among the states within 0.1 eV of the edge.", "Spin–orbit coupling on its heavy atoms can change the masses markedly.", "The moments are held in their order, which a real crystal may have lost at 300 K. Another order, even of nearly the same energy, can halve or double a heavy mass.", "Values are capped at 50 mₑ. A heavier mass is only rough, and the interpolation's noise can make it far too light.", "These masses can depend strongly on the U, and with the same U two codes differed by a quarter in one of our tests. Real carriers in such a crystal may hop as small polarons, which are left out.", "The remaining notes are on the crystal's structure and ground state.", "The magnetic orders were compared without spin–orbit coupling, which is strong on Rh, and can change which is lowest.", "r²SCAN+U+rVV10 can choose the wrong magnetic order, or give one to a crystal that really has none."], "caution": "Some of these results are doubtful; see the notes after them.", "values": {"electron_mass_mₑ": 5.3, "electron_masses_by_direction_mₑ": {"along b": 3.6, "at 16° from the normal to the ab plane": 4.4, "at 16° from a": 17}, "electron_mass_within_layers_mₑ": 4.0, "electron_density_of_states_mass_mₑ": 6.7, "effective_density_of_conduction_states_at_300_K_per_cm3": 4.3e+20, "distance_to_the_next_conduction_band_of_its_spin_eV": 0.37, "hole_mass_mₑ": 1.2, "hole_masses_by_direction_mₑ": {"along b": 0.4, "at 21° from [101]": 22, "at 4° from [10−1]": "over 50"}, "hole_mass_within_layers_mₑ": 0.79, "hole_density_of_states_mass_mₑ": 2.7, "effective_density_of_valence_states_at_300_K_per_cm3": 1.1e+20, "distance_to_the_next_valence_band_of_its_spin_eV": 0.87}, "structure": {"cell": {"a": 15.182, "b": 4.141, "c": 9.726, "beta": 106.52}, "sites": [["Mn", "4i", 0.3285, 0, 0.6729], ["Rh", "2a", 0, 0, 0], ["I", "4i", 0.0295, 0, 0.2832], ["I", "4i", 0.3113, 0, 0.3681], ["I", "4i", 0.369, 0, 0.9746]], "relaxed_in": "r²SCAN+U+rVV10 (U = 1.7 eV on Mn)", "starting_structure": "a calculated one from the Alexandria database"}, "ground_state": {"method": "r²SCAN+U+rVV10", "program": "dft", "energy_above_hull_meV_per_atom": 62, "magnetic_order": "antiferromagnetic"}, "notes_on_the_results": {"notes": ["Holes: 0.40 mₑ along b, 21.8 at 21° from [101] and 170 at 4° from [10−1], with a harmonic mean of 1.18. Within the layers the mass runs from 0.40 mₑ along b to 21.9 at 26° from [101], with a harmonic mean of 0.79. Their density-of-states mass, with all bands and valleys, is 2.74 mₑ. At the edge's own wavevector, the next band of its spin lies 1.07 eV lower. Among the states within 0.1 eV of the edge, that vertical distance falls to about 0.87 eV.", "HSE06 puts a band edge in another valley, so the masses may differ from these.", "The gap of these bands, 0.29 eV, is well under HSE06's, 1.08, but HSE06 can overstate the gaps of such compounds, so either may be the nearer.", "The real crystal may be a metal, without these band edges.", "The magnetic cell is twice as large as the crystal's primitive cell. That folds the bands, so the next band can be the same one, brought from another wavevector.", "The remaining notes are on the crystal's structure and ground state.", "The ground state's band edges weren't searched for again with spin–orbit coupling, so its gap with that may be too wide.", "The crystal has moments on Rh, which has no U, and in our tests on such compounds so narrow a gap in r²SCAN+U+rVV10 was typically a seventh of HSE06's."], "on_the_method": {"known_error": "We have no test on magnets or on bands as narrow as its electrons', whose masses depend strongly on the functional and the U, and whose real carriers often hop as small polarons."}}, "run_times": {"this_property": ["r²SCAN+U+rVV10 single point with band energies, 6 runs (18 atoms, 192 k-points, spin-polarised): from 88 s (bands at 36 k-points) to 5.7 min (bands at 320 k-points) on 16 vCPUs (Intel Xeon), summing to 20 min.", "BoltzTraP2, band interpolation and Boltzmann transport (18 atoms, 6 bands, 492 irreducible k-points): 4 s on 4 vCPUs (Intel Xeon).", "Together these used 5.2 vCPU-hours."]}}